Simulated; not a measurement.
{"formula": "LiNbCoAl", "space_group": "F-43m", "property": "refractive index and optical absorption", "method": {"name": "r²SCAN by independent particles, moved to HSE06's gap, without excitons, local fields, phonons or spin–orbit coupling", "program": "dft", "known_error": "In our tests on 54 crystals with direct gaps over 1.2 eV, it missed the refractive index measured below the gap by 3% on average, while Abbe numbers were about a quarter too high, and absorption near the edge was often only half the measured."}, "notes": ["The onsets share the error of HSE06's gap. In our tests on eight compounds of Cr, Fe, Co or Ni without moments, HSE06's gap was always wider than the measured one, by 0.5 to 2.3 eV, about as much as it lay above plain r²SCAN's.", "Coordinates of k are in the reciprocal axes of the conventional cell.", "The remaining notes are on the crystal's structure and ground state.", "r²SCAN puts the magnetic metals Cr, Fe and Co too low in energy beside many of their compounds, so one that has been made can seem unstable, most of all where that element is among its competing phases.", "In an intermetallic compound, boride, carbide or silicide of a transition metal, the gap in r²SCAN can be too wide as well as too narrow."], "caution": "Some of these results are doubtful; see the notes after them.", "values": {"refractive_index_at_long_wavelengths": 4.8, "electronic_permittivity": 23.1, "refractive_index_at_589_nm": 7.35, "abbe_number": null, "onset_of_direct_absorption_at_1_per_μm_eV": 1.58, "onset_above_band_gap_eV": 0.62, "onset_of_direct_absorption_at_10_per_μm_eV": 1.78, "direct_absorption_at_589_nm_per_μm": 40, "efficiency_of_an_ideal_solar_cell_0.5_μm_thick_by_direct_absorption_percent": 15.7}, "structure": {"cell": {"a": 5.918}, "sites": [["Li", "4a", 0, 0, 0], ["Nb", "4c", 0.25, 0.25, 0.25], ["Co", "4b", 0.5, 0.5, 0.5], ["Al", "4d", 0.75, 0.75, 0.75]], "relaxed_in": "r²SCAN", "starting_structure": "a calculated one from the Open Quantum Materials Database"}, "ground_state": {"method": "r²SCAN", "program": "dft", "energy_above_hull_meV_per_atom": 25, "magnetic_order": "none"}, "notes_on_the_results": {"notes": ["Every transition is moved up by 0.34 eV, which makes the least direct gap 1.57 eV, as in HSE06. The band gap in HSE06 is 0.96 eV, and without phonons nothing is absorbed between the two.", "The transition across r²SCAN's least direct gap, at a point near k = (1, 0.35, 0), is weak: its Kane energy 2|p|²/m is 0.23 eV, as a mean over polarisations. The first transition at that point whose mean Kane energy is 1 eV or more lies 0.33 eV higher.", "Up to 9 eV, the mean ε₂, smoothed by 0.1 eV, has peaks of 68 at 2.4 eV, 14 at 4.2 eV, 8.2 at 5.6 eV and 9.7 at 6.9 eV.", "Light of 589 nm lies above the direct gap, so the index there is the real part of a complex one, which we haven't tested and which can change fast with the wavelength. The index doesn't rise from 656 nm to 486, where it is 7.31 and 5.44, so it has no Abbe number.", "Sunlight (AM1.5G) offers 50.3 mA/cm² above the band gap of 0.96 eV, of which a film 500 nm thick on a mirror, with no reflection at its front, absorbs 26.0 by direct transitions. With only the radiative loss of a perfect absorber with that gap, a film's efficiency would be 15.7%. With so indirect a gap a real film also absorbs with a phonon's help, as silicon does, and could be far more efficient."]}, "run_times": {"this_property": ["HSE06 single point with band energies (4 atoms, 7×7×7 k-mesh, bands at 5 k-points): 13 s on 16 vCPUs (Intel Xeon).", "r²SCAN single point with independent-particle optics (4 atoms, 9×9×9 k-mesh, 41 bands, k·p interpolation between the k-points): 14 s on 4 vCPUs (Intel Xeon).", "r²SCAN single point with independent-particle optics (4 atoms, 9×9×9 k-mesh, 1 k-point for the optics, 16 empty bands): 6 s on 4 vCPUs (Intel Xeon).", "Together these used 4.8 vCPU-minutes."]}}